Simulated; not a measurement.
{"formula": "LaY3S6", "space_group": "P2_1/m", "property": "large polarons", "method": {"name": "r²SCAN, by Fröhlich's model and Feynman's solution of it, from the band masses, the Born charges and the vibrations at Γ", "program": "dft", "known_error": "In our tests on six simple semiconductors and halides, the electrons' coupling lay within 20% of the value that follows from measurements in five (listed by Devreese, arXiv:cond-mat/0004497) and was half of it in CuCl (whose measured phonon we took from memory), and holes, edges of d or f bands and compounds of Pb, Bi or Po weren't tested."}, "notes": ["Masses are in electron masses, at the polar phonons' energy from each band edge, and α is the Fröhlich coupling. The model leaves out short-range forces, which can trap a carrier whatever its α.", "The remaining notes are on the crystal's structure and ground state.", "The gap in r²SCAN is typically 20 to 30% too narrow, by our tests."], "caution": "Some of these results are doubtful; see the notes after them.", "structure": {"cell": {"a": 11.122, "b": 4.021, "c": 11.392, "beta": 108.75}, "sites": [["La", "2e", 0.0506, 0.25, 0.1949], ["Y", "2e", 0.1614, 0.25, 0.5876], ["Y", "2e", 0.4439, 0.25, 0.333], ["Y", "2e", 0.6794, 0.25, 0.0016], ["S", "2e", 0.1196, 0.25, 0.9628], ["S", "2e", 0.3938, 0.25, 0.5571], ["S", "2e", 0.4776, 0.25, 0.1109], ["S", "2e", 0.7315, 0.25, 0.7709], ["S", "2e", 0.8031, 0.25, 0.2514], ["S", "2e", 0.9179, 0.25, 0.5925]], "relaxed_in": "r²SCAN", "starting_structure": "a calculated one from the Materials Project"}, "values": {"electron_frohlich_coupling": 1.62, "electron_polaron_binding_meV": 65, "electron_polaron_mass_m_e": 1.0, "hole_frohlich_coupling": 1.6, "hole_polaron_binding_meV": 64, "hole_polaron_mass_m_e": 0.94, "mean_longitudinal_polar_phonon_meV": 39}, "ground_state": {"method": "r²SCAN", "program": "dft", "energy_above_hull_meV_per_atom": 0, "magnetic_order": "none"}, "notes_on_the_results": {"notes": ["ε∞ is 6.19 and ε₀ is 15.7, and 1/ε∞ − 1/ε₀, as a mean over directions, is 0.0976. The longitudinal polar modes that screen most lie between 36 and 44 meV.", "Electrons, at Γ: the conductivity mass is 0.74, and α uses ⟨√m⟩² = 0.79. Summed over the polar modes, α is 1.62, and with a mean phonon of 39 meV the length √(ħ/2mω) is 11.1 Å. The polaron is bound by 64.8 meV, and its mass is 1.0. By direction and band, the masses run from about 0.45 to 1.4 or more, so one mass stands for them only roughly.", "Holes, at Γ: the conductivity mass is 0.65, and α uses ⟨√m⟩² = 0.77. Summed over the polar modes, α is 1.60, and with a mean phonon of 39 meV the length √(ħ/2mω) is 11.2 Å. The polaron is bound by 64.3 meV, and its mass is 0.94. With the band's anisotropy, the coupling is taken to add to the polaron's mass as α = 1.96 would in a round band. By direction and band, the masses run from about 0.30 to 1.7 or more, so one mass stands for them only roughly.", "With so narrow a calculated gap, ε∞ and a light band's mass can be far off, and the polarons' values with them."]}, "run_times": {"this_property": ["r²SCAN DFPT Γ-point phonons, permittivity and Born charges with their ground state (20 atoms, 48 k-points, further k-points of its own for the field's response): 2.0 min on 16 vCPUs (AMD EPYC).", "r²SCAN single point with band energies (20 atoms, 20 k-points, bands at 105 k-points): 26 s on 16 vCPUs (AMD EPYC).", "Together these used 39 vCPU-minutes."]}}